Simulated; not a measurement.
{"formula": "Ca2GaAlO5", "space_group": "Ima2", "property": "Raman spectrum", "method": {"name": "harmonic modes at Γ, from force constants, Born charges and Raman tensors by perturbation theory in r²SCAN, with Placzek's formula for a powder's areas at 532 nm and 300 K, off resonance", "program": "The DFT code, with our own scripts for the modes, their symmetries and their areas", "known_error": "In our tests on 40 insulators, half of 110 measured Raman lines were met within 1.4%, and nine in ten within 7%; the line of largest area was the one that is measured strongest in 8 of 10 crystals (whose spectra we took from memory), and no efficiency was set against a measured one."}, "notes": ["Strongest means of largest area. Widths aren't calculated, and a narrow line may stand taller.", "Only a few kinds of bond are examined in naming a mode's motion, so it may also stretch others.", "Polar modes are given at their transverse frequencies, with only the Raman area that is scattered within about 15 cm⁻¹ of those. Their longitudinal and oblique waves scatter at other frequencies, and are left out of the lines, the total and the shares.", "Stability away from Γ wasn't calculated.", "The remaining notes are on the crystal's structure and ground state.", "The gap in r²SCAN is typically 20 to 30% too narrow, by our tests."], "values": {"lines_allowed_by_symmetry": 51, "strongest_line_cm-1": 713, "strongest_line_percent_of_area": 48, "strongest_line_efficiency_1e-9_per_cm_per_sr": 82, "total_efficiency_1e-9_per_cm_per_sr": 170, "lines": [{"frequency_cm-1": 140, "symmetry": "A1", "area_percent_of_strongest": 2, "kinetic_energy_and_motion": "Ga 41%, Ca 32%, O 23%"}, {"frequency_cm-1": 159, "symmetry": "B2", "area_percent_of_strongest": "<1", "kinetic_energy_and_motion": "O 51%, Ga 23%, Ca 22%"}, {"frequency_cm-1": 165, "symmetry": "B1", "area_percent_of_strongest": 1, "kinetic_energy_and_motion": "Ca 86%"}, {"frequency_cm-1": 171, "symmetry": "A1", "area_percent_of_strongest": 5, "kinetic_energy_and_motion": "Ga 52%, O 26%, Ca 22%"}, {"frequency_cm-1": 172, "symmetry": "B2", "area_percent_of_strongest": "<1", "kinetic_energy_and_motion": "Ga 36%, Ca 36%, O 24%"}, {"frequency_cm-1": 184, "symmetry": "A2", "area_percent_of_strongest": "<1", "kinetic_energy_and_motion": "Ca 85%"}, {"frequency_cm-1": 187, "symmetry": "A2", "area_percent_of_strongest": "<1", "kinetic_energy_and_motion": "O 42%, Ga 37%, Ca 21%"}, {"frequency_cm-1": 198, "symmetry": "B2", "area_percent_of_strongest": "<1", "kinetic_energy_and_motion": "Ca 58%, Ga 36%"}, {"frequency_cm-1": 202, "symmetry": "A2", "area_percent_of_strongest": 3, "kinetic_energy_and_motion": "Ca 70%, Ga 21%"}, {"frequency_cm-1": 220, "symmetry": "B1", "area_percent_of_strongest": "<1", "kinetic_energy_and_motion": "O 54%, Ca 38%"}, {"frequency_cm-1": 225, "symmetry": "B1", "area_percent_of_strongest": 3, "kinetic_energy_and_motion": "O 45%, Ca 37%, Al 17%"}, {"frequency_cm-1": 226, "symmetry": "A1", "area_percent_of_strongest": 2, "kinetic_energy_and_motion": "O 60%, Ga 19%"}, {"frequency_cm-1": 237, "symmetry": "B1", "area_percent_of_strongest": "<1", "kinetic_energy_and_motion": "Al 55%, O 19%, Ca 17%"}, {"frequency_cm-1": 240, "symmetry": "A2", "area_percent_of_strongest": "<1", "kinetic_energy_and_motion": "Ca 66%, O 32%"}, {"frequency_cm-1": 243, "symmetry": "B2", "area_percent_of_strongest": "<1", "kinetic_energy_and_motion": "Ca 66%, O 19%"}, {"frequency_cm-1": 245, "symmetry": "B1", "area_percent_of_strongest": 8, "kinetic_energy_and_motion": "O 85%"}, {"frequency_cm-1": 259, "symmetry": "A1", "area_percent_of_strongest": 5, "kinetic_energy_and_motion": "Ca 77%, O 21%"}, {"frequency_cm-1": 269, "symmetry": "B2", "area_percent_of_strongest": "<1", "kinetic_energy_and_motion": "Al 48%, O 29%, Ca 21%"}, {"frequency_cm-1": 276, "symmetry": "B1", "area_percent_of_strongest": "<1", "kinetic_energy_and_motion": "Ca 55%, Ga 35%"}, {"frequency_cm-1": 284, "symmetry": "A2", "area_percent_of_strongest": 2, "kinetic_energy_and_motion": "O 60%, Ca 20%"}, {"frequency_cm-1": 306, "symmetry": "B2", "area_percent_of_strongest": "<1", "kinetic_energy_and_motion": "Ca 45%, O 26%"}, {"frequency_cm-1": 307, "symmetry": "A1", "area_percent_of_strongest": 2, "kinetic_energy_and_motion": "O 52%, Ca 22%, Ga 20%"}, {"frequency_cm-1": 323, "symmetry": "B1", "area_percent_of_strongest": 1, "kinetic_energy_and_motion": "O 93%"}, {"frequency_cm-1": 323, "symmetry": "A1", "area_percent_of_strongest": 1, "kinetic_energy_and_motion": "O 56%, Ca 26%"}, {"frequency_cm-1": 323, "symmetry": "B2", "area_percent_of_strongest": "<1", "kinetic_energy_and_motion": "Al 38%, O 25%, Ga 19%"}, {"frequency_cm-1": 327, "symmetry": "A2", "area_percent_of_strongest": 4, "kinetic_energy_and_motion": "O 77%"}, {"frequency_cm-1": 344, "symmetry": "A1", "area_percent_of_strongest": 2, "kinetic_energy_and_motion": "Ca 68%, O 31%"}, {"frequency_cm-1": 350, "symmetry": "A2", "area_percent_of_strongest": "<1", "kinetic_energy_and_motion": "O 98%"}, {"frequency_cm-1": 357, "symmetry": "B2", "area_percent_of_strongest": "<1", "kinetic_energy_and_motion": "O 82%"}, {"frequency_cm-1": 406, "symmetry": "B1", "area_percent_of_strongest": 5, "kinetic_energy_and_motion": "O 75%"}, {"frequency_cm-1": 410, "symmetry": "A1", "area_percent_of_strongest": 28, "kinetic_energy_and_motion": "O 82%"}, {"frequency_cm-1": 414, "symmetry": "B2", "area_percent_of_strongest": 3, "kinetic_energy_and_motion": "O 95%"}, {"frequency_cm-1": 433, "symmetry": "A1", "area_percent_of_strongest": 1, "kinetic_energy_and_motion": "O 97%"}, {"frequency_cm-1": 444, "symmetry": "B2", "area_percent_of_strongest": "<1", "kinetic_energy_and_motion": "Al 50%, O 49%"}, {"frequency_cm-1": 444, "symmetry": "A1", "area_percent_of_strongest": "<1", "kinetic_energy_and_motion": "Al 54%, O 46%"}, {"frequency_cm-1": 445, "symmetry": "A2", "area_percent_of_strongest": 5, "kinetic_energy_and_motion": "O 86%"}, {"frequency_cm-1": 453, "symmetry": "B1", "area_percent_of_strongest": "<1", "kinetic_energy_and_motion": "O 99%; stretches Al–O"}, {"frequency_cm-1": 474, "symmetry": "B2", "area_percent_of_strongest": "<1", "kinetic_energy_and_motion": "O 83%, Ga 16%; stretches Ga–O"}, {"frequency_cm-1": 516, "symmetry": "B1", "area_percent_of_strongest": 1, "kinetic_energy_and_motion": "O 73%, Al 22%"}, {"frequency_cm-1": 550, "symmetry": "A2", "area_percent_of_strongest": "<1", "kinetic_energy_and_motion": "Al 85%; stretches Al–O"}, {"frequency_cm-1": 554, "symmetry": "B1", "area_percent_of_strongest": "<1", "kinetic_energy_and_motion": "Al 70%, O 24%; stretches Al–O"}, {"frequency_cm-1": 565, "symmetry": "A2", "area_percent_of_strongest": "<1", "kinetic_energy_and_motion": "O 100%"}, {"frequency_cm-1": 601, "symmetry": "B2", "area_percent_of_strongest": "<1", "kinetic_energy_and_motion": "O 89%; stretches Ga–O"}, {"frequency_cm-1": 605, "symmetry": "A1", "area_percent_of_strongest": 2, "kinetic_energy_and_motion": "O 93%; stretches Ga–O"}, {"frequency_cm-1": 622, "symmetry": "A2", "area_percent_of_strongest": 9, "kinetic_energy_and_motion": "O 85%; stretches Ga–O and Al–O"}, {"frequency_cm-1": 643, "symmetry": "A1", "area_percent_of_strongest": "<1", "kinetic_energy_and_motion": "O 87%; stretches Al–O"}, {"frequency_cm-1": 675, "symmetry": "B2", "area_percent_of_strongest": "<1", "kinetic_energy_and_motion": "O 91%; stretches Al–O"}, {"frequency_cm-1": 703, "symmetry": "B1", "area_percent_of_strongest": 2, "kinetic_energy_and_motion": "O 81%; stretches Ga–O"}, {"frequency_cm-1": 705, "symmetry": "B2", "area_percent_of_strongest": "<1", "kinetic_energy_and_motion": "O 99%; stretches Ga–O"}, {"frequency_cm-1": 713, "symmetry": "A1", "area_percent_of_strongest": 100, "kinetic_energy_and_motion": "O 95%; stretches Ga–O"}, {"frequency_cm-1": 770, "symmetry": "A2", "area_percent_of_strongest": 2, "kinetic_energy_and_motion": "O 97%; stretches Al–O"}], "optical_modes_by_where_symmetry_allows_them": {"Raman": "12A2", "Raman and infrared": "13A1 + 12B1 + 14B2"}, "mean_electronic_permittivity": 3.42}, "structure": {"cell": {"a": 14.725, "b": 5.388, "c": 5.236}, "sites": [["Ca", "8c", 0.1056, 0.0222, 0], ["Ga", "4b", 0.25, 0.5685, 0.0443], ["Al", "4a", 0, 0, 0.4926], ["O", "4b", 0.25, 0.6117, 0.4026], ["O", "8c", 0.0095, 0.7475, 0.2435], ["O", "8c", 0.1375, 0.0549, 0.4733]], "relaxed_in": "r²SCAN", "starting_structure": "a calculated one from the Open Quantum Materials Database"}, "ground_state": {"method": "r²SCAN", "program": "dft", "energy_above_hull_meV_per_atom": 0, "magnetic_order": "none"}, "notes_on_the_results": {"notes": ["In the vibration at 713 cm⁻¹, with the largest move of an atom taken as 0.1 Å, the first-order changes of length include 0.00 to +0.10 Å for Ga–O (1.82 to 1.89 Å long, and changing most at 1.82), −0.09 to +0.01 Å for Al–O (1.88 to 2.05 Å long, and changing most at 2.05) and −0.06 to +0.02 Å for Ca–O (2.30 to 2.53 Å long, and changing most at 2.33).", "For the three strongest lines, the sites with at least 15% of the kinetic energy are: O3 (92%) in the A1 line at 713 cm⁻¹; O1 (62%) and O2 (15%) in the A1 line at 410 cm⁻¹; O3 (61%) and O2 (25%) in the A2 line at 622 cm⁻¹. An element's sites are numbered in the structure's order."]}, "run_times": {"this_property": ["r²SCAN DFPT Γ-point phonons, permittivity and Born charges with their ground state (18 atoms, 72 k-points, further k-points of its own for the field's response): 40 s on 16 vCPUs (AMD EPYC).", "r²SCAN DFPT Raman tensors and χ⁽²⁾ with their ground state (18 atoms, 3×3×3 k-mesh, 5×5×5 k-mesh for the density and further k-points of its own for the field's response): 65 s on 16 vCPUs (Intel Xeon).", "Together these used 28 vCPU-minutes."]}}